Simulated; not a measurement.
{"formula": "Tl3AsSe3", "space_group": "R3m", "property": "the elastic constants, and the bulk, shear and Young's moduli, in HSE06+D3", "method": {"name": "small strains in HSE06, starting from the crystal as relaxed in HSE06+D3", "program": "dft", "run_in": "HSE06+D3", "as_run": ["The DFT code strained the relaxed crystal in HSE06+D3. Its stresses are corrected for a coarse k-mesh by runs of r²SCAN+rVV10."], "in_general": "The crystal is relaxed in HSE06, with D3 dispersion if its ground state is in HSE06+D3 or has layers, chains or molecules, and strained slightly along each independent direction, in its magnetic order. Each cell's atoms are relaxed on a coarse k-mesh, and r²SCAN's change of stress on a fine one corrects for that, except in magnetic, correlated or nearly gapless insulators. The moduli are Hill's means at 0 K. The DFT code relaxes the crystal and each strained cell's atoms, and gives the stresses. Our own scripts combine them and fit the constants."}, "notes": ["The DFT code strained the relaxed crystal in HSE06+D3. Its stresses are corrected for a coarse k-mesh by runs of r²SCAN+rVV10."], "values": {"bulk_modulus_in_HSE06+D3_in_GPa": 27, "shear_modulus_in_HSE06+D3_in_GPa": 10, "Young's_modulus_in_HSE06+D3_in_GPa": 27}, "structure": {"cell": {"a": 9.728, "c": 7.024}, "sites": [["Tl", "9b", 0.127, 0.873, 0], ["As", "3a", 0, 0, 0.5948], ["Se", "9b", 0.1266, 0.8734, 0.4448]], "relaxed_in": "HSE06+D3", "starting_structure": "a calculated one from the Materials Project"}, "notes_on_the_results": {"notes": ["Elastic constants in GPa (atoms relaxed under strains of about 1%, x along a and y in the plane of a and b): C₁₁ = 40.2, C₁₂ = 16.7, C₁₃ = 22.2, C₃₃ = 40.0, C₄₄ = 10.1, C₁₄ = 1.2.", "A polycrystal, by Hill's mean: bulk modulus 26.9 GPa, shear modulus 10.2 GPa, Young's modulus 27.1 GPa, Poisson's ratio 0.33.", "Held at the hybrid's lattice and not its own, and with its atoms relaxed, r²SCAN+rVV10 gives a bulk modulus of 33.8 GPa and a shear modulus of 10.8 GPa."]}, "run_times": {"this_calculation": ["r²SCAN+rVV10 relaxation in a fixed cell for the elastic constants, 5 runs (7 atoms, 7×7×7 k-mesh): from 27 s (4 steps) to 1.7 min (7 steps) on 16 vCPUs, summing to 5.3 min.", "HSE06+D3 relaxation in a fixed cell for the elastic constants, 4 runs (7 atoms, 54 k-points, 2 steps): 72 s to 1.8 min each on 16 vCPUs (AMD EPYC), summing to 6.0 min.", "r²SCAN+rVV10 single point for the elastic constants, 4 runs (7 atoms, 54 k-points): 15 to 16 s each on 4 vCPUs (Intel Xeon), summing to 61 s.", "r²SCAN+rVV10 single point for the elastic constants, 4 runs (7 atoms, 7×7×7 k-mesh): 11 to 23 s each on 16 vCPUs, summing to 69 s.", "Together these used 3.4 vCPU-hours."]}}